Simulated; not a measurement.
{"material": "Im-3m Mo(110) on P6₃/mmc Ti₂GaN(10-10)", "family": "joints between two conductors", "design": {"substrate": "Ti2GaN", "film": "Mo", "fit": 1}, "method": "One abrupt interface between two stoichiometric slabs in vacuum, at 0 K, with the film strained to the substrate. Indices are on the axes of each space group's standard setting. Each crystal was relaxed beforehand in r²SCAN+rVV10 in VASP. The learned potential PET-MAD ranked its faces and endings, and with D3 chose the arrangement, and but for magnetic metals and some other magnets set the film's thinning and inner displacements and each slab's far face, which DFT holds as they are. r²SCAN+rVV10 in our DFT code (PAW, 480 eV, dipole correction) relaxed up to 6 Å on each side of the interface, and the same atoms of each slab alone, for up to three pairs of endings. The values are those of the pair with the highest work of separation less the cost of its two cuts, which is the potential's less what the bare slabs gain in DFT.", "check_against_measurements": {"summary": "The works were compared with published values for 30 pairs. The 6 pairs of solid elements, whose values rest on estimated surface energies, were 0.27 J/m² off (root mean square), but the 24 of a metal on a carbide, nitride or boride, mostly measured as liquid drops and then raised by 28% (the median by which the solid metals' calculated surface energies exceed their liquids' measured surface tensions), were 1.3 J/m² too high on average, and their differences hardly beat predicting none (1.15 against 1.26 J/m²). The work functions of 41 faces, nearly all of elements, were 0.31 eV off, and 0.11 eV too low on average. Works between other compounds, and the distance, are unchecked. About a fifth of the library was added after this comparison: most of its magnets, ordered alloys and semimetals, every crystal of over 24 atoms, and those with Pr, Nd or a noble gas.", "properties": {"work of separation": {"bar": "missed, with an error in a change of 1.18 J/m², against a bar of 0.45 and 1.44 for predicting no change", "least_change_taken_as_resolved": "1.45 J/m²"}, "contact potential": {"bar": "missed, with an error in a change of 0.41 eV, against a bar of 0.30 and 0.82 for predicting no change", "least_change_taken_as_resolved": "0.45 eV"}}}, "warnings": ["Nothing tests how far the two crystals would react in time, or whether this interface could be grown. Other faces, endings or oxygen contents can give very different values."], "substrate": {"formula": "Ti2GaN", "space_group": "P6_3/mmc", "lattice_lengths_A": [2.993, 2.993, 13.243], "face": "(10-10)", "cells_in_the_ending": 1, "outer_planes_before_relaxing": "Ga, Ti₂ at 0.9 Å, N₂ at 1.7 Å, Ti₂Ga at 2.6 Å", "on_the_relaxed_bare_face": "each element's outermost atom lies at a depth of 0.0 Å for Ga, 0.8 Å for Ti and 1.5 Å for N", "bare_work_function_eV": 4.02}, "film": {"formula": "Mo", "space_group": "Im-3m", "lattice_lengths_A": [3.149, 3.149, 3.149], "face": "(110)", "cells_in_the_ending": 1, "outer_planes_before_relaxing": "Mo, Mo at 2.2 Å", "note": "The lattice lengths are the unstrained crystal's, and the bare levels the strained film's.", "bare_work_function_eV": 4.82}, "fit": "6 cells of Mo(110) on 1 of Ti₂GaN(10-10), with [001] along [1-210], in 39.6 Å² and 76 atoms; the film is strained by −0.9% and −5.0% in the plane and +2.0% along its normal", "values": {"work_of_separation_J_per_m2": 2.74, "shortest_distance_across_A": 2.61, "contact_potential_eV": 0.8}, "standard_errors": {}, "definitions": {"work_of_separation_J_per_m2": "The energy to part the interface into two relaxed slabs, with the film still strained.", "shortest_distance_across_A": "The shortest distance between an atom of the substrate and one of the film.", "contact_potential_eV": "The film's work function less the substrate's, on the bare faces that join."}, "search": ["the learned potential PET-MAD, with D3's dispersion, relaxed 32 placings, and has a work of separation of 2.98 J/m² for this one", "Ti₂GaN ends, before relaxing and in one cell of its face, in Ga, Ti₂ at 0.9 Å, N₂ at 1.7 Å, Ti₂Ga at 2.6 Å"], "other_endings": [], "bonding": "shortest distance across 2.61 Å (Mo–Ga, the film's atom first); contacts within 1.17 times their covalent radii and 0.7 Å of both atoms' shortest: Mo–Ga 10.1 per nm² at 2.61–3.00 Å, Mo–Ti 15.1 per nm² at 2.82–3.14 Å", "structure": {"cell_A": [[2.993, 0.0, 0.0], [0.0, 13.243, 0.0], [0.0, 0.0, 40.32]], "symbols": "Ga Ti Ti N N Ti Ti Ga Ti Ti Ga N N Ti Ti Ga Ti Ti Ga N N Ti Ti Ga Ti Ti Ga N N Ti Ti Ga Ti Ti Ga N N Ti Ti Ga Mo Mo Mo Mo Mo Mo Mo Mo Mo Mo Mo Mo Mo Mo Mo Mo Mo Mo Mo Mo Mo Mo Mo Mo Mo Mo Mo Mo Mo Mo Mo Mo Mo Mo Mo Mo", "substrate_atoms": 40, "positions_from_the_learned_potential_A": [[0.01, 9.93, 7.04], [1.5, 7.81, 7.89], [1.5, 12.05, 7.89], [0.0, 0.01, 8.5], [0.0, 6.6, 8.5], [1.5, 5.52, 9.42], [1.5, 1.1, 9.42], [1.5, 9.93, 9.53], [2.99, 7.76, 10.33], [0.0, 12.1, 10.33], [0.01, 3.31, 10.11], [1.5, 0.03, 11.17], [1.5, 6.59, 11.17], [0.0, 5.45, 12.03], [0.0, 1.17, 12.03], [0.0, 9.93, 11.99], [1.5, 7.78, 12.87], [1.5, 12.08, 12.87], [1.5, 3.31, 12.87], [2.99, 0.0, 13.74], [2.99, 6.62, 13.74], [1.5, 5.48, 14.6], [1.5, 1.14, 14.6], [1.5, 9.93, 14.62], [2.99, 7.8, 15.45], [0.0, 12.07, 15.45], [2.99, 3.31, 15.43], [1.5, 13.18, 16.33], [1.5, 6.68, 16.32], [2.99, 5.5, 17.16], [2.99, 1.12, 17.16], [0.0, 9.94, 17.31], [1.5, 7.77, 18.09], [1.5, 12.1, 18.1], [1.5, 3.31, 17.86], [2.99, 13.2, 18.87], [0.0, 6.66, 18.86], [1.5, 5.58, 19.73], [1.5, 1.05, 19.74], [0.0, 3.31, 20.07], [0.0, 12.14, 33.28], [1.5, 12.14, 31.08], [2.99, 12.14, 28.82], [1.5, 12.13, 26.55], [0.0, 12.12, 24.23], [1.5, 12.13, 22.02], [0.0, 3.31, 33.28], [1.5, 3.32, 31.08], [2.99, 3.32, 28.82], [1.5, 3.32, 26.59], [0.0, 3.31, 24.36], [1.5, 3.31, 22.2], [1.5, 1.11, 33.28], [0.0, 1.11, 31.08], [1.5, 1.11, 28.82], [0.0, 1.09, 26.57], [1.5, 1.08, 24.33], [0.0, 1.13, 22.11], [0.0, 7.73, 33.28], [1.5, 7.73, 31.08], [2.99, 7.73, 28.82], [1.5, 7.75, 26.55], [0.0, 7.75, 24.23], [1.5, 7.74, 22.02], [1.5, 5.52, 33.28], [0.0, 5.52, 31.08], [1.5, 5.52, 28.82], [2.99, 5.54, 26.57], [1.5, 5.55, 24.33], [0.0, 5.5, 22.11], [1.5, 9.94, 33.28], [0.0, 9.94, 31.08], [1.5, 9.94, 28.82], [0.0, 9.94, 26.53], [1.5, 9.93, 24.2], [0.0, 9.94, 21.89]], "relaxed_positions_A": [[0.01, 9.93, 7.04], [1.5, 7.81, 7.89], [1.5, 12.05, 7.89], [0.0, 0.01, 8.5], [0.0, 6.6, 8.5], [1.5, 5.52, 9.42], [1.5, 1.1, 9.42], [1.5, 9.93, 9.53], [2.99, 7.76, 10.33], [0.0, 12.1, 10.33], [0.01, 3.31, 10.11], [1.5, 0.03, 11.17], [1.5, 6.59, 11.17], [0.0, 5.45, 12.03], [0.0, 1.17, 12.03], [0.0, 9.93, 11.99], [1.5, 7.78, 12.87], [1.5, 12.08, 12.87], [1.5, 3.31, 12.87], [2.99, 0.0, 13.74], [2.99, 6.62, 13.74], [1.5, 5.47, 14.61], [1.5, 1.15, 14.61], [1.5, 9.93, 14.63], [2.99, 7.77, 15.45], [0.0, 12.09, 15.45], [2.99, 3.31, 15.43], [1.5, 13.23, 16.34], [1.5, 6.64, 16.33], [2.99, 5.48, 17.19], [2.99, 1.14, 17.19], [0.0, 9.93, 17.19], [1.5, 7.78, 18.04], [1.5, 12.08, 18.05], [1.5, 3.31, 17.92], [2.99, 13.14, 18.9], [0.0, 6.73, 18.9], [1.5, 5.64, 19.81], [1.5, 0.98, 19.81], [0.0, 3.31, 20.16], [0.0, 12.14, 33.42], [1.5, 12.14, 31.22], [2.99, 12.14, 28.96], [1.5, 12.13, 26.69], [-0.0, 12.13, 24.39], [1.5, 12.14, 22.15], [0.0, 3.31, 33.42], [1.5, 3.32, 31.22], [2.99, 3.32, 28.96], [1.5, 3.32, 26.71], [-0.0, 3.31, 24.48], [1.5, 3.31, 22.3], [1.5, 1.11, 33.42], [0.0, 1.11, 31.22], [1.5, 1.11, 28.96], [-0.0, 1.09, 26.69], [1.5, 1.09, 24.44], [-0.0, 1.1, 22.19], [0.0, 7.73, 33.42], [1.5, 7.73, 31.22], [2.99, 7.73, 28.96], [1.5, 7.74, 26.69], [-0.0, 7.74, 24.38], [1.5, 7.73, 22.15], [1.5, 5.52, 33.42], [0.0, 5.52, 31.22], [1.5, 5.52, 28.96], [2.99, 5.54, 26.69], [1.5, 5.54, 24.44], [-0.0, 5.53, 22.19], [1.5, 9.94, 33.42], [0.0, 9.94, 31.22], [1.5, 9.94, 28.96], [-0.0, 9.94, 26.68], [1.5, 9.94, 24.39], [-0.0, 9.94, 22.16]], "largest_force_eV_per_A": 0.033}, "run_times": ["structure search with the learned potential PET-MAD and D3 (76 atoms): 116 s on 16 vCPUs (AMD EPYC).", "r²SCAN+rVV10 relaxation of a slab in our DFT code, 3 runs (36 to 76 atoms): 42 to 377 s each on 16 vCPUs (AMD EPYC, Intel Xeon).", "r²SCAN+rVV10 single point of a slab in our DFT code, 3 runs (36 to 76 atoms): 23 to 266 s each on 16 vCPUs (AMD EPYC)."]}